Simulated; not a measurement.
{"material": "amorphous Hf₇₄Si₂₆ oxide", "family": "amorphous high-κ oxides", "design": {"base": "Hf", "second": "Si", "second_percent": 26, "third": null, "third_percent": 0, "fourth": null, "fourth_percent": 0, "nitrogen": 0}, "nominal_atomic_percent": {"Hf": 24.67, "O": 66.67, "Si": 8.67}, "method": "One cell of this glass, which learned potentials quenched from the melt and DFT then relaxed. One cell's values scatter about the glass's. Springs kept the hot anions from pairing. So fast a quench leaves more disorder than a real glass has, and the composition may really crystallise or unmix. VASP then calculated the cells in r²SCAN+rVV10 at one k-point, without spin. A learned potential proposes how the ions follow a strain or a field, and directions in which it slides are pinned. That can leave one cell's modulus a fifth too high. The moduli are Voigt's averages, an upper bound. Neighbours are counted within 1.32 times the cation's usual distance to its three nearest anions, and their means are over the cations. The mean bond length averages each kind of bond's median. The formation energy is from the elements' crystals and molecules, with no correction. The electrons' responses are plain r²SCAN's. The spectrum is of independent electrons on a finer mesh, with the empty bands raised by HSE06's shift. Tauc's line is fitted where α is 30,000 to 200,000 per cm, and no gap is given where it ends well below the cells' lowest transitions. The index is at 633 nm, from ε∞ in a finite field, with that spectrum's dispersion.", "check_against_measurements": {"summary": "Against measurements on dense films and bulk glasses of oxides and oxynitrides, this method's mean error, and its root-mean-square error in a change, were: density 1% low and 5% (45 cases); Young's modulus 18% low and 21% (29 cases); index 1% high and 3% (34 cases); dielectric constant κ 3% low and 37% (76 cases); Tauc gap 13% low and 23% (31 cases, and 1 with no value). Over amorphous materials of all sorts, they were 1% high and 2% for 50 bond lengths, and 1% high and 13% for 53 coordination numbers. No formation energy or thermal conductivity was compared.", "properties": {"density": {"bar": "met", "least_change_taken_as_resolved": "12%"}, "Young's modulus": {"bar": "missed, with an error in a change of 21% (23% among films), against a bar of 11% and 64% for predicting no change", "least_change_taken_as_resolved": "26%"}, "refractive index": {"bar": "missed, with an error in a change of 4.1% among films, against a bar of 3.5% and 19% for predicting no change", "least_change_taken_as_resolved": "7%"}, "dielectric constant κ": {"bar": "missed, with an error in a change of 37% (45% among films), against a bar of 15% and 90% for predicting no change", "least_change_taken_as_resolved": "57%"}, "Tauc gap": {"bar": "missed, with an error in a change of 23%, against a bar of 9% and 39% for predicting no change", "least_change_taken_as_resolved": "26%"}, "mean bond length": {"bar": "missed, with an error in a change of 2.7% among films, against a bar of 2% and 22% for predicting no change", "least_change_taken_as_resolved": "4%"}, "mean coordination number": {"bar": "missed, with an error in a change of 13% (15% among films), against a bar of 10% and 69% for predicting no change", "least_change_taken_as_resolved": "17%"}}}, "atoms_in_the_cell": {"Hf": 25, "O": 68, "Si": 9}, "density_g_per_cm3": 7.134, "youngs_modulus_gpa": 121.552, "mean_coordination": 5.618, "mean_bond_length_angstrom": 2.0, "formation_energy_ev_per_atom": -3.498, "static_dielectric_constant": 12.044, "refractive_index": 1.892, "tauc_gap_ev": 5.743, "bulk_modulus_gpa": 96.767, "shear_modulus_gpa": 47.089, "electronic_dielectric_constant": 3.491, "hse06_gap_between_levels_at_gamma_ev": 5.342, "failures": [], "structure_from_the_learned_potential": {"cubic_cell_side_angstrom": 11.076, "positions_angstrom": {"Hf": [[10.794, 5.539, 4.038], [9.984, 6.369, 9.026], [9.75, 3.697, 0.98], [0.082, 6.839, 0.964], [3.32, 0.315, 3.681], [0.423, 7.55, 6.29], [2.694, 9.499, 1.117], [10.214, 9.618, 0.331], [6.665, 6.068, 9.547], [7.098, 1.021, 10.776], [3.552, 9.854, 7.039], [6.375, 1.143, 7.519], [8.985, 0.879, 2.281], [10.972, 9.435, 3.501], [5.961, 9.709, 4.93], [5.344, 4.983, 6.0], [1.422, 4.213, 10.428], [6.918, 8.03, 7.268], [4.323, 3.353, 0.818], [8.196, 3.243, 5.427], [2.992, 7.605, 4.348], [9.255, 10.798, 5.897], [6.007, 2.219, 3.307], [1.176, 1.631, 1.461], [0.253, 4.1, 6.822]], "O": [[1.371, 10.711, 7.604], [6.989, 3.453, 7.229], [4.194, 6.169, 4.92], [5.398, 0.488, 4.176], [5.139, 11.043, 6.565], [4.864, 2.104, 8.268], [10.099, 3.927, 4.997], [6.52, 10.828, 9.072], [10.517, 5.281, 10.801], [6.164, 6.15, 7.45], [2.23, 0.226, 0.561], [5.903, 10.023, 0.192], [2.954, 7.246, 2.349], [3.787, 8.048, 0.137], [6.727, 6.367, 2.993], [5.872, 3.232, 4.989], [6.967, 6.008, 0.392], [6.975, 7.718, 5.181], [0.121, 5.169, 2.176], [8.596, 10.765, 0.504], [10.825, 10.907, 1.859], [8.54, 4.819, 2.088], [10.417, 2.354, 2.293], [10.232, 6.141, 7.029], [11.065, 0.577, 5.467], [7.434, 5.174, 5.214], [10.148, 8.284, 2.116], [9.473, 3.318, 7.361], [7.503, 9.816, 6.377], [4.04, 9.897, 9.019], [0.103, 10.417, 9.928], [6.491, 9.329, 2.97], [4.206, 2.107, 2.476], [8.248, 7.234, 8.618], [7.817, 2.018, 9.09], [5.536, 4.444, 9.504], [6.74, 0.639, 1.899], [1.899, 6.099, 0.173], [0.689, 4.857, 8.624], [4.295, 10.399, 2.086], [6.074, 3.922, 1.982], [1.924, 9.775, 3.113], [4.001, 9.343, 4.589], [1.805, 1.459, 3.295], [5.098, 8.605, 6.744], [8.379, 4.767, 9.252], [4.287, 5.401, 0.825], [8.366, 2.312, 0.671], [0.832, 7.48, 4.126], [1.037, 8.591, 0.62], [8.065, 2.228, 3.649], [9.229, 6.7, 4.164], [5.442, 1.988, 10.986], [0.162, 8.324, 8.206], [6.045, 8.155, 9.308], [9.805, 10.545, 7.778], [2.688, 0.336, 5.702], [3.214, 3.543, 9.778], [10.424, 9.029, 5.489], [7.973, 1.316, 6.159], [2.301, 3.3, 1.052], [2.324, 8.248, 6.305], [9.174, 10.603, 3.81], [0.158, 2.745, 10.896], [9.95, 7.712, 10.613], [1.111, 5.486, 5.569], [4.006, 4.346, 7.296], [1.262, 2.371, 6.885]], "Si": [[8.184, 3.42, 8.352], [5.492, 9.634, 9.691], [3.339, 6.666, 0.855], [4.412, 3.594, 8.666], [0.082, 9.979, 8.403], [7.639, 6.528, 4.321], [7.013, 5.275, 1.825], [5.891, 10.28, 1.843], [1.277, 0.842, 6.376]]}}, "structure_relaxed_by_dft": {"cubic_cell_side_angstrom": 11.054, "positions_angstrom": {"Hf": [[10.787, 5.504, 4.004], [9.982, 6.361, 8.996], [9.72, 3.69, 0.948], [0.072, 6.829, 0.958], [3.325, 0.333, 3.683], [0.414, 7.51, 6.253], [2.685, 9.493, 1.124], [10.177, 9.596, 0.341], [6.647, 6.043, 9.527], [7.074, 1.004, 10.753], [3.537, 9.821, 7.015], [6.366, 1.121, 7.492], [8.962, 0.887, 2.281], [10.94, 9.41, 3.489], [5.952, 9.687, 4.93], [5.337, 4.981, 5.986], [1.418, 4.214, 10.408], [6.907, 8.018, 7.272], [4.309, 3.347, 0.81], [8.181, 3.244, 5.419], [2.983, 7.61, 4.33], [9.235, 10.774, 5.888], [6.003, 2.221, 3.292], [1.167, 1.65, 1.478], [0.246, 4.093, 6.802]], "O": [[1.37, 10.676, 7.589], [6.964, 3.452, 7.214], [4.197, 6.183, 4.898], [5.414, 0.493, 4.17], [5.119, 11.012, 6.538], [4.853, 2.074, 8.252], [10.086, 3.913, 4.984], [6.491, 10.789, 9.053], [10.497, 5.269, 10.768], [6.151, 6.137, 7.437], [2.232, 0.252, 0.586], [5.89, 9.997, 0.198], [2.968, 7.273, 2.32], [3.776, 8.063, 0.1], [6.714, 6.352, 3.005], [5.88, 3.244, 4.97], [6.959, 6.005, 0.397], [7.0, 7.725, 5.188], [0.14, 5.14, 2.142], [8.568, 10.749, 0.504], [10.797, 10.892, 1.868], [8.543, 4.82, 2.09], [10.384, 2.361, 2.28], [10.194, 6.102, 6.998], [11.039, 0.58, 5.465], [7.439, 5.179, 5.226], [10.096, 8.268, 2.097], [9.452, 3.305, 7.351], [7.48, 9.816, 6.392], [4.016, 9.872, 8.996], [0.128, 10.37, 9.92], [6.488, 9.294, 2.969], [4.19, 2.101, 2.473], [8.234, 7.204, 8.603], [7.789, 1.994, 9.066], [5.523, 4.414, 9.492], [6.724, 0.635, 1.897], [1.891, 6.112, 0.161], [0.688, 4.864, 8.6], [4.288, 10.371, 2.096], [6.067, 3.917, 1.968], [1.919, 9.756, 3.131], [3.993, 9.341, 4.59], [1.794, 1.465, 3.311], [5.089, 8.58, 6.726], [8.36, 4.741, 9.254], [4.277, 5.402, 0.797], [8.33, 2.312, 0.667], [0.822, 7.453, 4.089], [1.022, 8.587, 0.657], [8.054, 2.229, 3.638], [9.236, 6.688, 4.149], [5.414, 1.965, 10.973], [0.166, 8.28, 8.177], [6.035, 8.127, 9.298], [9.783, 10.496, 7.77], [2.687, 0.343, 5.695], [3.202, 3.525, 9.761], [10.402, 9.01, 5.472], [7.963, 1.316, 6.145], [2.287, 3.322, 1.068], [2.308, 8.227, 6.268], [9.141, 10.578, 3.807], [0.161, 2.737, 10.87], [9.945, 7.708, 10.573], [1.11, 5.478, 5.552], [4.0, 4.329, 7.276], [1.259, 2.365, 6.899]], "Si": [[8.158, 3.403, 8.34], [5.462, 9.601, 9.68], [3.336, 6.675, 0.827], [4.402, 3.565, 8.645], [0.09, 9.936, 8.393], [7.643, 6.527, 4.323], [7.006, 5.272, 1.829], [5.883, 10.25, 1.849], [1.277, 0.84, 6.376]]}}, "run_times": ["melt and quench on the learned potential PET-MAD-S 1.6, 6 runs (99 to 102 atoms): 3,770 to 7,107 s each on 4 vCPUs (AMD EPYC, Intel Xeon).", "r²SCAN+rVV10 relaxation in VASP, 6 runs (99 to 102 atoms): 357 to 834 s each on 16 vCPUs (AMD EPYC, Intel Xeon).", "r²SCAN response to a field in VASP, 4 runs (99 to 102 atoms): 1,188 to 1,568 s each on 16 vCPUs (AMD EPYC, Intel Xeon).", "r²SCAN+rVV10 force constants in VASP, 4 runs (99 to 102 atoms): 499 to 598 s each on 16 vCPUs (AMD EPYC, Intel Xeon).", "r²SCAN+rVV10 elastic constants in VASP, 6 runs (99 to 102 atoms): 722 to 1,341 s each on 16 vCPUs (AMD EPYC, Intel Xeon).", "HSE06 levels in VASP, 4 runs (99 to 102 atoms): 224 to 333 s each on 16 vCPUs (AMD EPYC, Intel Xeon).", "r²SCAN optical spectrum in VASP, 4 runs (99 to 102 atoms): 424 to 1,072 s each on 16 vCPUs (AMD EPYC, Intel Xeon)."]}